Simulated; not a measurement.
{"formula": "PdP2O6", "space_group": "Pmna", "property": "surface energy and band edges", "of": {"face": "(2 1 0)", "termination": "half a plane of O, with PO at 1.32 Å beneath it as cut"}, "method": {"name": "r²SCAN on a slab, with HSE06 for the band edges that are marked so", "program": "dft", "known_error": "In our tests on ten faces, ionisation energies were on average 0.4 eV off in HSE06 and 0.8 in r²SCAN, and up to 1.1 and 1.7 too low (MgO), and seven faces' affinities 0.3 and 0.4 eV off on average, and up to 0.9 and 1.2; the surface energy is untested."}, "notes": ["The band edges are the crystal's own, and leave out the face's states in the gap.", "The cut leaves half of one plane on each side, and a face that ends in a whole plane can have very different values.", "The cut breaks 6.0 Pd–O (2.00 Å) bonds per nm², for the two new faces together.", "The slab is bare and stoichiometric. A learned potential (PET-OMat) chose its cut and starting positions, from which r²SCAN relaxed it, with its middle held. A reconstruction may have been missed.", "The remaining notes are on the crystal's structure and ground state.", "In our tests on compounds of Rh, Ir, Pd, Pt or Au with oxygen or a halogen, the gap in r²SCAN was typically 30 to 50% narrower than HSE06's, which may itself be too wide."], "structure": {"cell": {"a": 12.493, "b": 4.583, "c": 4.271}, "sites": [["Pd", "2a", 0, 0, 0], ["P", "4f", 0.1722, 0.5, 0], ["O", "4g", 0.25, 0.3523, 0.25], ["O", "8i", 0.1135, 0.2642, 0.8287]], "relaxed_in": "r²SCAN", "starting_structure": "a measured one from the Crystallography Open Database", "slab": {"atoms": 90, "thickness_A": 18.5, "surface_cell": {"a": 4.27, "b": 15.5, "gamma": 90.0}}}, "values": {"surface_energy_J_per_m2": 0.87, "ionisation_energy_eV": 8.11, "electron_affinity_eV": 5.91, "ionisation_energy_hse06_eV": 9.18, "electron_affinity_hse06_eV": 5.21, "gap_at_face_eV": 1.18, "empty_surface_states_below_conduction_bottom_eV": 1.03, "tensile_surface_stress_averaged_over_directions_N_per_m": 0.4, "outer_atoms_move_out_from_slab_middle_A": {"O": -0.05}}, "ground_state": {"method": "r²SCAN", "program": "dft", "energy_above_hull_meV_per_atom": 0, "magnetic_order": "none"}, "run_times": {"this_property": ["The learned potential PET-OMat, first guess at the structure, which DFT may not use (18 atoms): 14 s on 4 vCPUs (AMD EPYC).", "The learned potential PET-OMat, screening and relaxations of candidate slabs, 3 runs (at most 128 atoms): from 2.1 min (1 face) to 7.6 min (13 faces) on 16 vCPUs (Intel Xeon), summing to 13 min.", "r²SCAN single point, 11 runs: from 20 s (108 atoms, 2 k-points, cell with vacuum) to 5.1 min (180 atoms, 35 k-points, cell with vacuum) on 16 vCPUs (AMD EPYC), summing to 16 min.", "r²SCAN single point, 4 runs: from 15 s (18 atoms, 70 k-points) to 27 s (36 atoms, 36 k-points) on 4 vCPUs (AMD EPYC), summing to 94 s.", "r²SCAN relaxation in a fixed cell, 6 runs (cell with vacuum): from 46 s (54 atoms, 8 k-points, 7 steps) to 3.0 min (180 atoms, 4 k-points, 8 steps) on 16 vCPUs (AMD EPYC), summing to 11 min.", "r²SCAN single point with band energies, 3 runs (cell with vacuum): from 83 s (90 atoms, 10 k-points, bands at 21 k-points) to 4.2 min (180 atoms, 6 k-points, bands at 12 k-points) on 16 vCPUs (AMD EPYC), summing to 8.7 min.", "r²SCAN single point with band energies (18 atoms, 36 k-points, bands at 1 k-point): 12 s on 4 vCPUs (AMD EPYC).", "HSE06 single point with band energies (18 atoms, 36 k-points, bands at 7 k-points): 17 s on 16 vCPUs (AMD EPYC).", "HSE06 single point (108 atoms, 2 k-points, cell with vacuum): 15 min on 32 vCPUs (AMD EPYC).", "HSE06 single point, 2 runs (cell with vacuum): 5.8 min (54 atoms, 3 k-points) and 1.7 h (108 atoms, 2 k-points) on 16 vCPUs (AMD EPYC).", "Together these used 50 vCPU-hours.", "These runs were for 3 cuts of its faces together."]}}